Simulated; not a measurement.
{"title": "On bare MnO(100), BCl₃ converts the oxide: one Mn atom leaves with Cl ligands, and the rest of the reagent stays", "sort": "conversion", "process": "A model of a step in thermal atomic layer etching. Materials and reagents are varied systematically, so this pair needn't be a known or workable etch.", "surface": "bare MnO(100). The reacting atom is one of the top Mn atoms, chosen for its low coordination. It starts with 5 O as neighbours.", "notation": "Each energy is that of its equation's right side less the left, so it's negative where energy is released. What isn't in square brackets is a gas.", "series": [{"series": "On oxides, BCl₃ converts the oxide: a metal atom leaves with Cl ligands, and the rest of the reagent stays", "what_changes": "the surface", "here": "bare MnO(100)"}, {"series": "On the (100) face of a rock-salt oxide, BCl₃ converts the oxide: a metal atom leaves with Cl ligands, and the rest of the reagent stays", "what_changes": "the compound", "here": "MnO"}, {"series": "On bare MnO(100), a reagent converts the oxide: one Mn atom leaves with Cl ligands, and the rest of the reagent stays", "what_changes": "the reagent", "here": "BCl₃"}, {"series": "On bare MnO(100), MCl₃ converts the oxide: one Mn atom leaves with Cl ligands, and the rest of the reagent stays", "what_changes": "the central atom M", "here": "B"}], "method": {"slab": "The slab was cut from the crystal, at r²SCAN+rVV10's lattice, as a stoichiometric and nonpolar one whose ending the learned potential PET-MAD chose. Both its sides were relaxed in r²SCAN+rVV10 before its lowest atoms were held. Its ions start in high spin, in an antiferromagnetic order. The searches for lower electronic states keep that order, and no Hubbard U is used. For this record DFT relaxed all but the 28 held atoms of the slab's 112 (Mn₅₆O₅₆), in a periodic cell of 11.26 by 12.70 Å at 109° (1.35 nm²) that is 27.5 Å high.", "dft": "Plane-wave PAW DFT in our DFT code, with a cutoff of 570 eV (around which the plane waves fade out), a 2×2 mesh of k-points shifted from Γ by 0.5 and 0.5 of a step, Gaussian smearing of 0.02 eV and a dipole correction. Each gas is one molecule in a box, at the same cutoff. Structures were converged on r²SCAN+rVV10's own forces, to 0.03 eV/Å unless a doubt says otherwise, by our optimiser, in which a learned potential only chooses the next point. Each energy is then a single point with a search for lower electronic states, magnetic ones included. The values in HSE06-D3(BJ), rev-vdW-DF2, RPBE and ωB97M-V are such single points on r²SCAN+rVV10's structures, and not those methods' own minima or saddles. RPBE has no dispersion term, so can put a state that dispersion binds, as it does a large adsorbed molecule, far too high.", "search": "Each changed surface was searched with the potential PET-MAD-S 1.6, learned from r²SCAN without spin, with D3(BJ) added, in 432 relaxations from random starts, short hot dynamics, ligands placed anew and hops of anions. That potential was shown Mg in place of Mn. The lowest forms were then annealed and ranked again by a second learned potential, for further starts. Only forms in which every ligand is whole and bonded to some metal atom or the new centre, and no other metal atom has moved by over 1.6 Å, were counted. Those counts include a deeper search, from new starts and with more moves of anions, for the surface with 1 B in place of its Mn atom, and 1 Cl adsorbed. Molecules' shapes and spins were searched with the learned potential OrbMol-v2. DFT relaxed the lowest one or few of each, and its own lowest is given. A lower form may exist."}, "known_errors": ["This sort of step hasn't been checked against measurements on surfaces.", "A search with twice the effort and another seed led DFT to a form of one of the changed surfaces over 0.1 eV lower in 11 of 46 repeated cases (by up to 1.33 eV). Those repeats were made without any deeper search. On halides, slabs with 1.5 to 2.1 times the atoms changed 12 cases' energies by 0.076 eV on average (2.1% of their mean size), and by at most 0.22. VASP, on the same structures and where it found the same total moments, changed 26 cases' energies by 0.035 eV on average (1.3% of their mean size), and by at most 0.18. A finer k-mesh changed 24 cases' energies by 0.007 eV on average (0.2% of their mean size), and by at most 0.08.", "With two or more ligands on the atom, one search alone can miss a far lower form. ", "Molecules and crystals passed our check of the changes between like cases, against measured or tabulated enthalpies, which include the vibrations that these energies lack. r²SCAN+rVV10's mean errors, with their shares of the enthalpies' mean size, were 0.17 eV (5%) for 19 sublimations of halides, 0.10 eV (9%) for 13 gaseous dimers and adducts, 0.31 eV (33%) for 9 gas reactions that each exchange two to four F for Cl (half of it from InF₃ alone) and 0.33 eV (35%) for 4 reactions that form gaseous acetylacetonates. In the first two groups its values mostly lie above the enthalpies. On r²SCAN+rVV10's structures the four shares were 4, 8, 50 and 52% in HSE06-D3(BJ); 11, 10, 39 and 46% in rev-vdW-DF2; 43, 42, 41 and 53% in RPBE; 4, 5, 35 and 24% in ωB97M-V.", "Energies are electronic ones, extrapolated to no smearing, with no zero-point, thermal or entropy terms and no spin–orbit coupling. They hold for this slab and coverage, and the slab's size wasn't varied for this case.", "These are differences between minima. No barrier was calculated, nor any decomposition of the ligands, and each gas is the one written molecule, though some would condense or form larger ones.", "A conversion counts from the free reagent and the bare surface, so it includes the binding of all that stays. The merely adsorbed reagent may lie far lower, so a negative value doesn't show that the oxide is etched."], "values": [{"quantity": "energy of the conversion", "definition": "[the starting surface] + BCl₃ → [the surface with 1 B in place of its Mn atom, and 1 Cl adsorbed] + MnCl₂", "eV": {"r²SCAN+rVV10": -1.24, "HSE06-D3(BJ)": -1.07, "rev-vdW-DF2": -1.67, "RPBE": -1.65, "ωB97M-V": -0.79}, "agreement": "The 4 methods with dispersion agree on the sign, and span 0.88 eV, or 71% of r²SCAN+rVV10's value. RPBE, without dispersion, has the same sign as r²SCAN+rVV10."}], "notes": ["HSE06-D3(BJ)'s values are less sure, since the program warned of the starting surface and the surface with 1 B in place of its Mn atom, and 1 Cl adsorbed (dispersion reference change).", "D3's coefficients for Mn switch near these structures, by a step of about 0.29 eV for each such atom, so HSE06-D3(BJ)'s values, and any that build on them, are less sure."], "states": {"about": "All of these are r²SCAN+rVV10's, unless a key names another method. An atom's number is its place in the cell, and a bonded neighbour is any atom within about 1.3 times the sum of the covalent radii. Atoms' moments are Hirshfeld's. A slab's gap and edges are those of the whole thin slab at its k-points, surface states and underside included, so they aren't the material's own. Those points omit Γ, so they can overstate even the slab's gap, and serve only to compare states. Where a molecule has no bound empty level, its LUMO is a state of its box. The dipole is the whole cell's, and is positive where its positive end is on top. Numbers differ from state to state. Positions are those of the reacting atom, its ligands and their bonded neighbours, or of the atoms around a vacancy, with the vacuum along +z.", "each": [{"state": "the starting surface", "formula": "Mn₅₆O₅₆", "bonded_neighbours_Å": {"Mn49": "O70 2.17, O92 2.19, O91 2.19, O96 2.21, O93 2.21"}, "bonds_that_tie_it_to_the_surface_Å": {"Mn49": [2.17, 2.19, 2.19, 2.21, 2.21]}, "bader_charges_e": {"Mn49": 1.43}, "moments_muB": {"cell": 0.0, "Mn49": 4.49, "sizes on the other Mn": "4.37 to 4.49"}, "gap_eV": {"r²SCAN+rVV10": 1.72, "HSE06-D3(BJ)": 2.97}, "band_edges_from_the_vacuum_eV": {"r²SCAN+rVV10": {"highest_filled": -3.93, "lowest_empty": -2.21}, "HSE06-D3(BJ)": {"highest_filled": -4.72, "lowest_empty": -1.75}}, "dipole_e_Å": 0.01, "positions_Å": "Mn49 -0.58 6.64 12.54; O70 -0.63 6.71 10.37; O91 1.57 6.23 12.56; O92 -1.07 4.51 12.56; O93 -2.75 7.09 12.56; O96 -0.12 8.81 12.56"}, {"state": "BCl₃", "formula": "BCl₃", "bonded_neighbours_Å": {"B1": "Cl4 1.74, Cl3 1.74, Cl2 1.74"}, "bader_charges_e": {"B1": 2.12, "Cl4": -0.71}}, {"state": "the surface with 1 B in place of its Mn atom, and 1 Cl adsorbed", "formula": "Mn₅₅BO₅₆Cl", "other_starts_relaxed_by_dft_lie_higher_by_eV": [0.0, 0.17, 0.17, 0.22], "bonded_neighbours_Å": {"B112": "O91 1.37, O92 1.38, O69 1.42"}, "bonds_that_tie_it_to_the_surface_Å": {"B112": [1.37, 1.38, 1.42]}, "ligands'_bonds_to_metal_atoms_Å": ["Cl: Cl113–Mn45 2.57, Cl113–Mn47 2.39"], "bader_charges_e": {"B112": 2.39, "Cl113": -0.73}, "moments_muB": {"cell": -5.0, "B112": -0.01, "sizes on the other Mn": "4.33 to 4.54"}, "gap_eV": {"r²SCAN+rVV10": 1.55, "HSE06-D3(BJ)": 2.71}, "band_edges_from_the_vacuum_eV": {"r²SCAN+rVV10": {"highest_filled": -4.39, "lowest_empty": -2.83}, "HSE06-D3(BJ)": {"highest_filled": -5.17, "lowest_empty": -2.46}}, "dipole_e_Å": -0.51, "positions_Å": "Mn45 -3.26 4.69 12.77; Mn47 -1.35 2.07 12.80; O69 -0.59 6.77 10.70; O91 -1.02 5.05 12.31; O92 -2.27 7.08 12.40; B112 -1.23 6.34 11.90; Cl113 -2.04 3.43 14.65"}, {"state": "MnCl₂", "formula": "MnCl₂", "bonded_neighbours_Å": {"Mn1": "Cl2 2.16, Cl3 2.16"}, "bader_charges_e": {"Mn1": 1.31, "Cl2": -0.66, "Cl3": -0.66}, "moments_muB": {"molecule": 5.0, "Mn1": 4.75, "Cl2": 0.13, "Cl3": 0.13}, "homo_lumo_gap_eV": {"r²SCAN+rVV10": 3.68, "HSE06-D3(BJ)": 4.8}, "positions_Å": "Mn1 8.01 8.00 8.00; Cl2 8.11 9.69 9.35; Cl3 7.89 6.31 6.65"}]}, "run_times": ["r²SCAN+rVV10 relaxation in our DFT code, with the learned potential PET-MAD choosing the steps, 6 runs (112 to 113 atoms): 823 to 2,140 s each on 16 vCPUs (AMD EPYC).", "r²SCAN+rVV10 single point in our DFT code, with a search for lower electronic states, 6 runs (112 to 113 atoms): 532 to 707 s each on 16 vCPUs (AMD EPYC).", "search for low forms with the learned potential PET-MAD and D3(BJ), 4 runs (113 atoms): 746 to 2,739 s each on 16 vCPUs (AMD EPYC, Intel Xeon).", "search for low forms with the learned potential PET-MAD and D3(BJ) (112 atoms): 2,077 s on 32 vCPUs (AMD EPYC).", "rev-vdW-DF2 single point in our DFT code, with a search for lower electronic states, 2 runs (112 to 113 atoms): 159 to 326 s each on 16 vCPUs (AMD EPYC).", "RPBE single point in our DFT code, with a search for lower electronic states, 2 runs (112 to 113 atoms): 167 to 308 s each on 16 vCPUs (AMD EPYC).", "HSE06-D3(BJ) single point in our DFT code, with a search for lower electronic states, 2 runs (112 to 113 atoms): 60 to 65 s each on one H200.", "ωB97M-V single point in our DFT code, with a search for lower electronic states (112 atoms): 181 s on one H100.", "search for a molecule's low forms with the learned potential OrbMol-v2, 2 runs (3 to 4 atoms): 10 to 31 s each on 8 vCPUs (AMD EPYC).", "r²SCAN+rVV10 relaxation of a molecule in our DFT code, with the learned potential OrbMol-v2 choosing the steps, 2 runs (3 to 4 atoms): 14 to 59 s each on 16 vCPUs (AMD EPYC).", "r²SCAN+rVV10 single point of a molecule in our DFT code, with a search for lower electronic states, 2 runs (3 to 4 atoms): 34 to 61 s each on 8 vCPUs (AMD EPYC).", "rev-vdW-DF2 single point of a molecule in our DFT code, with a search for lower electronic states, 2 runs (3 to 4 atoms): 20 to 35 s each on 8 vCPUs (AMD EPYC).", "RPBE single point of a molecule in our DFT code, with a search for lower electronic states, 2 runs (3 to 4 atoms): 15 to 20 s each on 8 vCPUs (AMD EPYC).", "HSE06-D3(BJ) single point of a molecule in our DFT code, with a search for lower electronic states (4 atoms): 23 s on 8 vCPUs (AMD EPYC).", "ωB97M-V single point of a molecule in our DFT code, with a search for lower electronic states (4 atoms): 93 s on 8 vCPUs (AMD EPYC).", "anneals by molecular dynamics, and relaxations with a learned potential, and not DFT (113 atoms): 143 s on one shared H100.", "ωB97M-V single point in our DFT code, with a search for lower electronic states (113 atoms): 193 s on one H200.", "HSE06-D3(BJ) single point of a molecule in our DFT code, with a search for lower electronic states (3 atoms): 15 s on one H200.", "ωB97M-V single point of a molecule in our DFT code, with a search for lower electronic states (3 atoms): 23 s on one H200."]}